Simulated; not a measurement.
{"series": "A molecule breaks one of a surface atom's bonds (the etchant: HCl; the proton's relay: none; the surface: α-cristobalite SiO₂(101) with 4.9 Cl per nm²; the site: 1; the atom's end groups at first: Cl; the kind of bond: one to the solid; the earlier steps' gas: HCl)", "what_changes": "the number of earlier steps on that atom", "about": "These values are gathered from the members' own records, and the series may have further members that aren't given here. A pair of members is compared in the methods that have both. The methods disagree on it if two put it in opposite orders, each by more than any stated margin, and it's otherwise too close to tell if one is within that margin. Signs are counted likewise. A percentage is null where the mean size is within the margin. Agreement between methods doesn't show that they're right.", "quantities": [{"quantity": "the barrier from the lowest earlier minimum on the surface to the saddle, in eV", "methods_and_checks": ["Plane-wave PAW DFT on slabs in VASP 6.6.1, with no zero-point terms. A learned potential proposed the structures, r²SCAN+rVV10 converged them, and any other method is a single point on those. Where 17 saddles from the same search were set against experiments, mostly for small molecules on silicon and metals, r²SCAN+rVV10's energy from the gas was off by 0.38 eV on average (70% of their mean size), and too low in 16. Against seven measured activation energies of eliminations from silanes, halodisilanes and germanes in the gas, r²SCAN+rVV10 with zero-point terms was off by 0.18 eV on average (8%), and missed our mark on the changes between like reactions (0.28 eV off, or about 100% of their mean size). On those molecules ωB97M-V (7%) and CCSD(T) (5%) met our marks. The highest step of one atom's removal didn't predict the measured activation energies of eight whole etches of Si and SiO₂, and missed our mark. Three of those, all by halogens or their atoms, had a stage for which no path to a stable product was found, and the other five were off by 0.8 eV on average (about 80%). These checks, and any counts of repeated searches, are from calculations in our DFT code, another code. The quickest 26 of 28 steps that were searched afresh in both codes had the same sort of outcome, though in one a search found only a part of the path. Their r²SCAN+rVV10 barriers and other energies differed by a mean 0.018 eV (under 2%), and by at most 0.05 eV but for two reaction energies (0.13 and 0.28 eV), whose searches probably found different products. The other 2 weren't compared. RPBE has no dispersion term, so can put a state that dispersion binds, as it does a large adsorbed molecule, far too high. The methods' agreement is therefore also counted without it. A value “on a cluster” is a hybrid's on the slab, corrected to the named method on a cluster that is cut from it, and so isn't independent of that hybrid's."], "members": [{"member": "0, (*O)₃SiCl, bond to *O (a back bond)", "r²SCAN+rVV10": 1.61, "CCSD(T) on a cluster": 1.82, "HSE06-D3(BJ)": 1.65, "rev-vdW-DF2": 1.5, "RPBE": 1.71, "ωB97M-V on a cluster": 1.7}, {"member": "1, (*O)₂SiCl₂, bond to *O (a back bond)", "r²SCAN+rVV10": 1.56, "CCSD(T) on a cluster": 1.81, "HSE06-D3(BJ)": 1.6, "rev-vdW-DF2": 1.47, "RPBE": 1.69, "ωB97M-V on a cluster": 1.7}, {"member": "2, (*O)SiCl₃, bond to *O (a back bond)", "r²SCAN+rVV10": 1.47, "CCSD(T) on a cluster": 1.7, "HSE06-D3(BJ)": 1.47, "rev-vdW-DF2": 1.41, "RPBE": 2.01, "ωB97M-V on a cluster": 1.57}], "agreement": {"margin": 0.03, "all methods but CCSD(T) on a cluster and RPBE and ωB97M-V on a cluster": {"on_each_member's_sign": {"agree": 3, "disagree": 0}, "on_each_pair's_order": {"agree": 2, "disagree": 0, "too_close_to_tell": 1}}, "all methods": {"on_each_member's_sign": {"agree": 3, "disagree": 0}, "on_each_pair's_order": {"agree": 0, "disagree": 2, "too_close_to_tell": 1}}, "HSE06-D3(BJ) against r²SCAN+rVV10": {"on_each_member's_sign": {"agree": 3, "disagree": 0}, "on_each_pair's_order": {"agree": 3, "disagree": 0}, "mean_difference": 0.0267, "mean_absolute_difference_as_percent_of_the_mean_size": 1.7, "mean_absolute_difference_in_changes_between_members_as_percent_of_their_mean_size": 28.6}, "rev-vdW-DF2 against r²SCAN+rVV10": {"on_each_member's_sign": {"agree": 3, "disagree": 0}, "on_each_pair's_order": {"agree": 2, "disagree": 0, "too_close_to_tell": 1}, "mean_difference": -0.0867, "mean_absolute_difference_as_percent_of_the_mean_size": 5.6, "mean_absolute_difference_in_changes_between_members_as_percent_of_their_mean_size": 35.7}, "CCSD(T) on a cluster against r²SCAN+rVV10": {"on_each_member's_sign": {"agree": 3, "disagree": 0}, "on_each_pair's_order": {"agree": 2, "disagree": 0, "too_close_to_tell": 1}, "mean_difference": 0.23, "mean_absolute_difference_as_percent_of_the_mean_size": 14.9, "mean_absolute_difference_in_changes_between_members_as_percent_of_their_mean_size": 28.6}, "RPBE against r²SCAN+rVV10": {"on_each_member's_sign": {"agree": 3, "disagree": 0}, "on_each_pair's_order": {"agree": 0, "disagree": 2, "too_close_to_tell": 1}, "mean_difference": 0.257, "mean_absolute_difference_as_percent_of_the_mean_size": 16.6, "mean_absolute_difference_in_changes_between_members_as_percent_of_their_mean_size": 314.3}, "ωB97M-V on a cluster against r²SCAN+rVV10": {"on_each_member's_sign": {"agree": 3, "disagree": 0}, "on_each_pair's_order": {"agree": 2, "disagree": 0, "too_close_to_tell": 1}, "mean_difference": 0.11, "mean_absolute_difference_as_percent_of_the_mean_size": 7.1, "mean_absolute_difference_in_changes_between_members_as_percent_of_their_mean_size": 35.7}}}, {"quantity": "the largest rise on the whole way from the reactants to the products, any desorption included, in eV", "methods_and_checks": ["Plane-wave PAW DFT on slabs in VASP 6.6.1, with no zero-point terms. A learned potential proposed the structures, r²SCAN+rVV10 converged them, and any other method is a single point on those. Where 17 saddles from the same search were set against experiments, mostly for small molecules on silicon and metals, r²SCAN+rVV10's energy from the gas was off by 0.38 eV on average (70% of their mean size), and too low in 16. Against seven measured activation energies of eliminations from silanes, halodisilanes and germanes in the gas, r²SCAN+rVV10 with zero-point terms was off by 0.18 eV on average (8%), and missed our mark on the changes between like reactions (0.28 eV off, or about 100% of their mean size). On those molecules ωB97M-V (7%) and CCSD(T) (5%) met our marks. The highest step of one atom's removal didn't predict the measured activation energies of eight whole etches of Si and SiO₂, and missed our mark. Three of those, all by halogens or their atoms, had a stage for which no path to a stable product was found, and the other five were off by 0.8 eV on average (about 80%). These checks, and any counts of repeated searches, are from calculations in our DFT code, another code. The quickest 26 of 28 steps that were searched afresh in both codes had the same sort of outcome, though in one a search found only a part of the path. Their r²SCAN+rVV10 barriers and other energies differed by a mean 0.018 eV (under 2%), and by at most 0.05 eV but for two reaction energies (0.13 and 0.28 eV), whose searches probably found different products. The other 2 weren't compared. RPBE has no dispersion term, so can put a state that dispersion binds, as it does a large adsorbed molecule, far too high. The methods' agreement is therefore also counted without it. A value “on a cluster” is a hybrid's on the slab, corrected to the named method on a cluster that is cut from it, and so isn't independent of that hybrid's."], "members": [{"member": "0, (*O)₃SiCl, bond to *O (a back bond)", "r²SCAN+rVV10": 1.61, "CCSD(T) on a cluster": 1.82, "HSE06-D3(BJ)": 1.65, "rev-vdW-DF2": 1.5, "RPBE": 1.92, "ωB97M-V on a cluster": 1.7}, {"member": "1, (*O)₂SiCl₂, bond to *O (a back bond)", "r²SCAN+rVV10": 1.56, "CCSD(T) on a cluster": 1.81, "HSE06-D3(BJ)": 1.6, "rev-vdW-DF2": 1.47, "RPBE": 2.02, "ωB97M-V on a cluster": 1.7}, {"member": "2, (*O)SiCl₃, bond to *O (a back bond)", "r²SCAN+rVV10": 1.47, "CCSD(T) on a cluster": 1.7, "HSE06-D3(BJ)": 1.47, "rev-vdW-DF2": 1.41, "RPBE": 2.06, "ωB97M-V on a cluster": 1.57}], "agreement": {"margin": 0.03, "all methods but CCSD(T) on a cluster and RPBE and ωB97M-V on a cluster": {"on_each_member's_sign": {"agree": 3, "disagree": 0}, "on_each_pair's_order": {"agree": 2, "disagree": 0, "too_close_to_tell": 1}}, "all methods": {"on_each_member's_sign": {"agree": 3, "disagree": 0}, "on_each_pair's_order": {"agree": 0, "disagree": 3}}, "HSE06-D3(BJ) against r²SCAN+rVV10": {"on_each_member's_sign": {"agree": 3, "disagree": 0}, "on_each_pair's_order": {"agree": 3, "disagree": 0}, "mean_difference": 0.0267, "mean_absolute_difference_as_percent_of_the_mean_size": 1.7, "mean_absolute_difference_in_changes_between_members_as_percent_of_their_mean_size": 28.6}, "rev-vdW-DF2 against r²SCAN+rVV10": {"on_each_member's_sign": {"agree": 3, "disagree": 0}, "on_each_pair's_order": {"agree": 2, "disagree": 0, "too_close_to_tell": 1}, "mean_difference": -0.0867, "mean_absolute_difference_as_percent_of_the_mean_size": 5.6, "mean_absolute_difference_in_changes_between_members_as_percent_of_their_mean_size": 35.7}, "CCSD(T) on a cluster against r²SCAN+rVV10": {"on_each_member's_sign": {"agree": 3, "disagree": 0}, "on_each_pair's_order": {"agree": 2, "disagree": 0, "too_close_to_tell": 1}, "mean_difference": 0.23, "mean_absolute_difference_as_percent_of_the_mean_size": 14.9, "mean_absolute_difference_in_changes_between_members_as_percent_of_their_mean_size": 28.6}, "RPBE against r²SCAN+rVV10": {"on_each_member's_sign": {"agree": 3, "disagree": 0}, "on_each_pair's_order": {"agree": 0, "disagree": 3}, "mean_difference": 0.453, "mean_absolute_difference_as_percent_of_the_mean_size": 29.3, "mean_absolute_difference_in_changes_between_members_as_percent_of_their_mean_size": 200.0}, "ωB97M-V on a cluster against r²SCAN+rVV10": {"on_each_member's_sign": {"agree": 3, "disagree": 0}, "on_each_pair's_order": {"agree": 2, "disagree": 0, "too_close_to_tell": 1}, "mean_difference": 0.11, "mean_absolute_difference_as_percent_of_the_mean_size": 7.1, "mean_absolute_difference_in_changes_between_members_as_percent_of_their_mean_size": 35.7}}}, {"quantity": "the saddle's energy from the gas, in eV", "methods_and_checks": ["Plane-wave PAW DFT on slabs in VASP 6.6.1, with no zero-point terms. A learned potential proposed the structures, r²SCAN+rVV10 converged them, and any other method is a single point on those. Where 17 saddles from the same search were set against experiments, mostly for small molecules on silicon and metals, r²SCAN+rVV10's energy from the gas was off by 0.38 eV on average (70% of their mean size), and too low in 16. Against seven measured activation energies of eliminations from silanes, halodisilanes and germanes in the gas, r²SCAN+rVV10 with zero-point terms was off by 0.18 eV on average (8%), and missed our mark on the changes between like reactions (0.28 eV off, or about 100% of their mean size). On those molecules ωB97M-V (7%) and CCSD(T) (5%) met our marks. The highest step of one atom's removal didn't predict the measured activation energies of eight whole etches of Si and SiO₂, and missed our mark. Three of those, all by halogens or their atoms, had a stage for which no path to a stable product was found, and the other five were off by 0.8 eV on average (about 80%). These checks, and any counts of repeated searches, are from calculations in our DFT code, another code. The quickest 26 of 28 steps that were searched afresh in both codes had the same sort of outcome, though in one a search found only a part of the path. Their r²SCAN+rVV10 barriers and other energies differed by a mean 0.018 eV (under 2%), and by at most 0.05 eV but for two reaction energies (0.13 and 0.28 eV), whose searches probably found different products. The other 2 weren't compared. RPBE has no dispersion term, so can put a state that dispersion binds, as it does a large adsorbed molecule, far too high. The methods' agreement is therefore also counted without it. A value “on a cluster” is a hybrid's on the slab, corrected to the named method on a cluster that is cut from it, and so isn't independent of that hybrid's."], "members": [{"member": "0, (*O)₃SiCl, bond to *O (a back bond)", "r²SCAN+rVV10": 1.42, "CCSD(T) on a cluster": 1.65, "HSE06-D3(BJ)": 1.46, "rev-vdW-DF2": 1.33, "RPBE": 1.92, "ωB97M-V on a cluster": 1.51}, {"member": "1, (*O)₂SiCl₂, bond to *O (a back bond)", "r²SCAN+rVV10": 1.41, "CCSD(T) on a cluster": 1.68, "HSE06-D3(BJ)": 1.45, "rev-vdW-DF2": 1.35, "RPBE": 2.02, "ωB97M-V on a cluster": 1.56}, {"member": "2, (*O)SiCl₃, bond to *O (a back bond)", "r²SCAN+rVV10": 1.26, "CCSD(T) on a cluster": 1.48, "HSE06-D3(BJ)": 1.24, "rev-vdW-DF2": 1.2, "RPBE": 2.06, "ωB97M-V on a cluster": 1.34}], "agreement": {"margin": 0.03, "all methods but CCSD(T) on a cluster and RPBE and ωB97M-V on a cluster": {"on_each_member's_sign": {"agree": 3, "disagree": 0}, "on_each_pair's_order": {"agree": 2, "disagree": 0, "too_close_to_tell": 1}}, "all methods": {"on_each_member's_sign": {"agree": 3, "disagree": 0}, "on_each_pair's_order": {"agree": 0, "disagree": 2, "too_close_to_tell": 1}}, "HSE06-D3(BJ) against r²SCAN+rVV10": {"on_each_member's_sign": {"agree": 3, "disagree": 0}, "on_each_pair's_order": {"agree": 2, "disagree": 0, "too_close_to_tell": 1}, "mean_difference": 0.02, "mean_absolute_difference_as_percent_of_the_mean_size": 2.4, "mean_absolute_difference_in_changes_between_members_as_percent_of_their_mean_size": 37.5}, "rev-vdW-DF2 against r²SCAN+rVV10": {"on_each_member's_sign": {"agree": 3, "disagree": 0}, "on_each_pair's_order": {"agree": 2, "disagree": 0, "too_close_to_tell": 1}, "mean_difference": -0.07, "mean_absolute_difference_as_percent_of_the_mean_size": 5.1, "mean_absolute_difference_in_changes_between_members_as_percent_of_their_mean_size": 18.8}, "CCSD(T) on a cluster against r²SCAN+rVV10": {"on_each_member's_sign": {"agree": 3, "disagree": 0}, "on_each_pair's_order": {"agree": 2, "disagree": 0, "too_close_to_tell": 1}, "mean_difference": 0.24, "mean_absolute_difference_as_percent_of_the_mean_size": 17.6, "mean_absolute_difference_in_changes_between_members_as_percent_of_their_mean_size": 31.3}, "RPBE against r²SCAN+rVV10": {"on_each_member's_sign": {"agree": 3, "disagree": 0}, "on_each_pair's_order": {"agree": 0, "disagree": 2, "too_close_to_tell": 1}, "mean_difference": 0.637, "mean_absolute_difference_as_percent_of_the_mean_size": 46.7, "mean_absolute_difference_in_changes_between_members_as_percent_of_their_mean_size": 187.5}, "ωB97M-V on a cluster against r²SCAN+rVV10": {"on_each_member's_sign": {"agree": 3, "disagree": 0}, "on_each_pair's_order": {"agree": 2, "disagree": 0, "too_close_to_tell": 1}, "mean_difference": 0.107, "mean_absolute_difference_as_percent_of_the_mean_size": 7.8, "mean_absolute_difference_in_changes_between_members_as_percent_of_their_mean_size": 43.8}}}, {"quantity": "the adsorption energy, in eV", "methods_and_checks": ["Plane-wave PAW DFT on slabs in VASP 6.6.1, with no zero-point terms. A learned potential proposed the structures, r²SCAN+rVV10 converged them, and any other method is a single point on those. Where 17 saddles from the same search were set against experiments, mostly for small molecules on silicon and metals, r²SCAN+rVV10's energy from the gas was off by 0.38 eV on average (70% of their mean size), and too low in 16. Against seven measured activation energies of eliminations from silanes, halodisilanes and germanes in the gas, r²SCAN+rVV10 with zero-point terms was off by 0.18 eV on average (8%), and missed our mark on the changes between like reactions (0.28 eV off, or about 100% of their mean size). On those molecules ωB97M-V (7%) and CCSD(T) (5%) met our marks. The highest step of one atom's removal didn't predict the measured activation energies of eight whole etches of Si and SiO₂, and missed our mark. Three of those, all by halogens or their atoms, had a stage for which no path to a stable product was found, and the other five were off by 0.8 eV on average (about 80%). These checks, and any counts of repeated searches, are from calculations in our DFT code, another code. The quickest 26 of 28 steps that were searched afresh in both codes had the same sort of outcome, though in one a search found only a part of the path. Their r²SCAN+rVV10 barriers and other energies differed by a mean 0.018 eV (under 2%), and by at most 0.05 eV but for two reaction energies (0.13 and 0.28 eV), whose searches probably found different products. The other 2 weren't compared. RPBE has no dispersion term, so can put a state that dispersion binds, as it does a large adsorbed molecule, far too high. The methods' agreement is therefore also counted without it. A value “on a cluster” is a hybrid's on the slab, corrected to the named method on a cluster that is cut from it, and so isn't independent of that hybrid's."], "members": [{"member": "0, (*O)₃SiCl, bond to *O (a back bond)", "r²SCAN+rVV10": -0.19, "CCSD(T) on a cluster": -0.17, "HSE06-D3(BJ)": -0.19, "rev-vdW-DF2": -0.17, "RPBE": 0.22, "ωB97M-V on a cluster": -0.19}, {"member": "1, (*O)₂SiCl₂, bond to *O (a back bond)", "r²SCAN+rVV10": -0.15, "CCSD(T) on a cluster": -0.13, "HSE06-D3(BJ)": -0.15, "rev-vdW-DF2": -0.12, "RPBE": 0.33, "ωB97M-V on a cluster": -0.14}, {"member": "2, (*O)SiCl₃, bond to *O (a back bond)", "r²SCAN+rVV10": -0.21, "CCSD(T) on a cluster": -0.22, "HSE06-D3(BJ)": -0.23, "rev-vdW-DF2": -0.21, "RPBE": 0.06, "ωB97M-V on a cluster": -0.22}], "agreement": {"margin": 0.03, "all methods but CCSD(T) on a cluster and RPBE and ωB97M-V on a cluster": {"on_each_member's_sign": {"agree": 3, "disagree": 0}, "on_each_pair's_order": {"agree": 2, "disagree": 0, "too_close_to_tell": 1}}, "all methods": {"on_each_member's_sign": {"agree": 0, "disagree": 3}, "on_each_pair's_order": {"agree": 2, "disagree": 0, "too_close_to_tell": 1}}, "HSE06-D3(BJ) against r²SCAN+rVV10": {"on_each_member's_sign": {"agree": 3, "disagree": 0}, "on_each_pair's_order": {"agree": 2, "disagree": 0, "too_close_to_tell": 1}, "mean_difference": -0.00667, "mean_absolute_difference_as_percent_of_the_mean_size": 3.6, "mean_absolute_difference_in_changes_between_members_as_percent_of_their_mean_size": 33.3}, "rev-vdW-DF2 against r²SCAN+rVV10": {"on_each_member's_sign": {"agree": 3, "disagree": 0}, "on_each_pair's_order": {"agree": 2, "disagree": 0, "too_close_to_tell": 1}, "mean_difference": 0.0167, "mean_absolute_difference_as_percent_of_the_mean_size": 9.1, "mean_absolute_difference_in_changes_between_members_as_percent_of_their_mean_size": 50.0}, "CCSD(T) on a cluster against r²SCAN+rVV10": {"on_each_member's_sign": {"agree": 3, "disagree": 0}, "on_each_pair's_order": {"agree": 2, "disagree": 0, "too_close_to_tell": 1}, "mean_difference": 0.01, "mean_absolute_difference_as_percent_of_the_mean_size": 9.1, "mean_absolute_difference_in_changes_between_members_as_percent_of_their_mean_size": 50.0}, "RPBE against r²SCAN+rVV10": {"on_each_member's_sign": {"agree": 0, "disagree": 3}, "on_each_pair's_order": {"agree": 2, "disagree": 0, "too_close_to_tell": 1}, "mean_difference": 0.387, "mean_absolute_difference_as_percent_of_the_mean_size": 210.9, "mean_absolute_difference_in_changes_between_members_as_percent_of_their_mean_size": 350.0}, "ωB97M-V on a cluster against r²SCAN+rVV10": {"on_each_member's_sign": {"agree": 3, "disagree": 0}, "on_each_pair's_order": {"agree": 2, "disagree": 0, "too_close_to_tell": 1}, "mean_difference": 0.0, "mean_absolute_difference_as_percent_of_the_mean_size": 3.6, "mean_absolute_difference_in_changes_between_members_as_percent_of_their_mean_size": 33.3}}}, {"quantity": "the reaction energy, in eV", "methods_and_checks": ["Plane-wave PAW DFT on slabs in VASP 6.6.1, with no zero-point terms. A learned potential proposed the structures, r²SCAN+rVV10 converged them, and any other method is a single point on those. Where 17 saddles from the same search were set against experiments, mostly for small molecules on silicon and metals, r²SCAN+rVV10's energy from the gas was off by 0.38 eV on average (70% of their mean size), and too low in 16. Against seven measured activation energies of eliminations from silanes, halodisilanes and germanes in the gas, r²SCAN+rVV10 with zero-point terms was off by 0.18 eV on average (8%), and missed our mark on the changes between like reactions (0.28 eV off, or about 100% of their mean size). On those molecules ωB97M-V (7%) and CCSD(T) (5%) met our marks. The highest step of one atom's removal didn't predict the measured activation energies of eight whole etches of Si and SiO₂, and missed our mark. Three of those, all by halogens or their atoms, had a stage for which no path to a stable product was found, and the other five were off by 0.8 eV on average (about 80%). These checks, and any counts of repeated searches, are from calculations in our DFT code, another code. The quickest 26 of 28 steps that were searched afresh in both codes had the same sort of outcome, though in one a search found only a part of the path. Their r²SCAN+rVV10 barriers and other energies differed by a mean 0.018 eV (under 2%), and by at most 0.05 eV but for two reaction energies (0.13 and 0.28 eV), whose searches probably found different products. The other 2 weren't compared. RPBE has no dispersion term, so can put a state that dispersion binds, as it does a large adsorbed molecule, far too high. The methods' agreement is therefore also counted without it. A value “on a cluster” is a hybrid's on the slab, corrected to the named method on a cluster that is cut from it, and so isn't independent of that hybrid's."], "members": [{"member": "0, (*O)₃SiCl, bond to *O (a back bond)", "note": "It's to the lowest product found, which is at another bond or site than the path. The path's own is +0.79 eV in r²SCAN+rVV10.", "r²SCAN+rVV10": 0.19, "HSE06-D3(BJ)": 0.25, "rev-vdW-DF2": 0.2, "RPBE": 0.73}, {"member": "1, (*O)₂SiCl₂, bond to *O (a back bond)", "note": "It's to the lowest product found, which is at another bond or site than the path. The path's own is +0.93 eV in r²SCAN+rVV10.", "r²SCAN+rVV10": -0.02, "HSE06-D3(BJ)": -0.01, "rev-vdW-DF2": -0.03, "RPBE": 0.29}, {"member": "2, (*O)SiCl₃, bond to *O (a back bond)", "note": "It's to the lowest product found. The path's own is +0.47 eV in r²SCAN+rVV10.", "r²SCAN+rVV10": 0.4, "HSE06-D3(BJ)": 0.44, "rev-vdW-DF2": 0.35, "RPBE": -0.55}], "agreement": {"margin": 0.03, "all methods but RPBE": {"on_each_member's_sign": {"agree": 2, "disagree": 0, "too_close_to_tell": 1}, "on_each_pair's_order": {"agree": 3, "disagree": 0}}, "all methods": {"on_each_member's_sign": {"agree": 1, "disagree": 1, "too_close_to_tell": 1}, "on_each_pair's_order": {"agree": 1, "disagree": 2}}, "HSE06-D3(BJ) against r²SCAN+rVV10": {"on_each_member's_sign": {"agree": 2, "disagree": 0, "too_close_to_tell": 1}, "on_each_pair's_order": {"agree": 3, "disagree": 0}, "mean_difference": 0.0367, "mean_absolute_difference_as_percent_of_the_mean_size": 18.0, "mean_absolute_difference_in_changes_between_members_as_percent_of_their_mean_size": 11.9}, "rev-vdW-DF2 against r²SCAN+rVV10": {"on_each_member's_sign": {"agree": 2, "disagree": 0, "too_close_to_tell": 1}, "on_each_pair's_order": {"agree": 3, "disagree": 0}, "mean_difference": -0.0167, "mean_absolute_difference_as_percent_of_the_mean_size": 11.5, "mean_absolute_difference_in_changes_between_members_as_percent_of_their_mean_size": 14.3}, "RPBE against r²SCAN+rVV10": {"on_each_member's_sign": {"agree": 1, "disagree": 1, "too_close_to_tell": 1}, "on_each_pair's_order": {"agree": 1, "disagree": 2}, "mean_difference": -0.0333, "mean_absolute_difference_as_percent_of_the_mean_size": 295.1, "mean_absolute_difference_in_changes_between_members_as_percent_of_their_mean_size": 354.8}}}]}